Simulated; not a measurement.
{"formula": "SmTl3", "space_group": "Pm-3m", "property": "relaxed structure and formation energy", "method": {"name": "r²SCAN", "program": "our DFT code", "known_error": "On compounds of trivalent lanthanides with 4f in the core in our tests, it missed measured volumes by 1.5% and five formation enthalpies by 0.1 eV per atom on average. Its competing phases and elements may have used one too. Put on one zero, their energies agreed within 0.13 meV per atom in nine of ten, but about one magnetic run in fifty ended in another state."}, "notes": ["A learned potential took the relaxation's first steps, and DFT finished it. No distortion of lower symmetry was looked for, except any that an order of spins or orbitals brings, so the crystal may be unstable against one.", "The values with spin–orbit coupling rest on a further run, with no atom moved. All the others leave it out. In our tests on six compounds, our DFT code and VASP differed by 0.01 eV per atom on average in the coupling's effect on the formation energy. The coupling's change in the states at the Fermi level is from a coarse mesh of k-points, which in our tests left it up to 0.06 per eV per atom off.", "The hull is built from a list of measured and predicted phases of these elements, in the same method. Most of those were relaxed by a learned potential and then loosely by DFT, which in a few left the potential's cell as it was.", "The states at the Fermi level are averaged over about 0.1 eV.", "The formation energy is relative to rhombohedral Sm and hcp Tl.", "Sm is calculated as trivalent, with its 4f electrons held in the core, so their moment and levels are left out. Its PAW file is pslibrary's, regenerated with an added f projector that was set by agreement with VASP.", "Holding 4f in the core leaves false steps in formation energy from one lanthanide to the next. The energy above the hull mostly cancels these steps. A frozen 4f shell overstates the lanthanides' contraction. In our r²SCAN tests against measured cells, insulators' volumes were typically 2% too large with Pr or Nd and 1 to 2% too small with Dy to Tm, against 0.5% too large with Y, La or Lu.", "Its values with spin–orbit coupling are our DFT code's without it, plus the changes that VASP finds in r²SCAN, since our DFT code can't add it with our PAW files that hold 4f electrons in the core."], "values": {"formation_energy_eV_per_atom": -0.367, "energy_above_hull_meV_per_atom": 0, "band_gap_eV": 0.0, "states_at_fermi_level_per_eV_per_atom": 0.47, "unenhanced_sommerfeld_coefficient_mJ_per_K2_per_mol_of_atoms": 1.1, "density_g_per_cm3": 11.74, "volume_Å3_per_atom": 27.0, "magnetic_order_without_4f_moments": "none", "formation_energy_with_spin_orbit_eV_per_atom": -0.396, "band_gap_with_spin_orbit_eV": 0.0, "states_at_fermi_level_with_spin_orbit_per_eV_per_atom": 0.57, "dimensions_of_bonding": 3, "is_polar": false, "nearest_neighbours_Å": {"Sm–Tl": 3.37}, "neighbours": {"Sm": "12 Tl at 3.37 Å [cuboctahedron]", "Tl": "4 Sm at 3.37 Å and 8 Tl at 3.37 Å [cuboctahedron]"}, "lowest_mixture_of_other_formulas": [{"formula": "Sm3Tl5", "space_group": "Cmcm", "share_of_atoms": 0.667, "formation_energy_eV_per_atom": -0.478, "structure_is_from": "the Materials Project"}, {"formula": "Tl", "share_of_atoms": 0.333}], "energy_above_that_mixture_meV_per_atom": -49}, "measured": ["Measured at an unlisted temperature: a = 4.713 Å (Delfino et al., Zeitschrift für anorganische und allgemeine Chemie 503, 184, 1983; COD 1527290). The relaxed volume is 3.1% larger.", "Measured: formation enthalpy -37.91 kcal/mol (AuCu3 type, 298 K, DTA).", "Measured: volume 26.16 Å³/atom (diffraction)."], "structure": {"cell": {"a": 4.762}, "sites": [["Sm", "1a", 0, 0, 0], ["Tl", "3c", 0, 0.5, 0.5]], "relaxed_in": "r²SCAN", "before_relaxation": {"source": "a measured one from the Crystallography Open Database", "space_group": "Pm-3m", "cell": {"a": 4.713}, "sites": [["Sm", "1a", 0, 0, 0], ["Tl", "3c", 0, 0.5, 0.5]]}}, "notes_on_the_results": {"notes": ["An estimate puts this formula's other structure higher. It rests on a stored DFT result in VASP's r²SCAN+rVV10, shifted by a fit to the scale of our DFT code's r²SCAN. Only the shift depends on a structure that a learned potential relaxed. The nearest is in space group P6_3/mmc, and is estimated to lie about 55 meV per atom higher.", "The relaxed crystal is itself among the listed phases, one from the Materials Project, and the Materials Project or the COD lists a sample in its space group.", "No lower state came from starting with parallel or opposed spins."]}, "run_times": {"relaxation_and_ground_state": ["Our DFT code, r²SCAN single point, 8 runs: from 4 s (4 atoms, 500 k-points, light settings) to 11 s (8 atoms, 250 k-points, spin-polarised, light settings) on 4 vCPUs (AMD EPYC), summing to 51 s.", "Our DFT code, r²SCAN relaxation, 2 runs (4 atoms, 4 steps): 5 s (500 k-points) and 9 s (2,048 k-points) on 4 vCPUs (AMD EPYC).", "Our DFT code, r²SCAN single point with band energies (4 atoms, 500 k-points, bands at 85 k-points): 6 s on 4 vCPUs (AMD EPYC)."]}}